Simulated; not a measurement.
{"material": "amorphous SiO₂/largely crystalline HfO₂ with an oxide layer of 50% Lu and 50% Sr", "family": "dipole layers between amorphous silica and largely crystalline hafnia", "design": {"dopant": "Sr", "codopant": "Lu", "share": 50}, "added_cations_1e14_per_cm2": {"Lu": 3.63, "Sr": 3.63}, "method": "Learned potentials made this structure. NEP89 quenched the two films, and PET-MAD relaxed them, and then, with every mass set to 25 u, melted the middle of the stack at 5000 K, held it at 3200 K for 4.5 ps, cooled it to 1400 K in 9 ps and then to 100 K, and relaxed it. r²SCAN at 500 eV (PAW, Γ point, dipole correction) then relaxed it for up to 12 steps, towards 0.12 eV/Å. Atoms tagged 0 stayed where the potentials put them, and those tagged 2 moved as one body. The undoped stacks' and crystalline oxides' values were calculated beforehand in the DFT code, with the same PAW files. A threshold shift is the vacuum step of a blank, which is the same stack with a layer of HfO₂, less this stack's.", "check_against_measurements": "This method missed its check: for six elements, differences between mean shifts were 0.32 V off, where 0.25 was allowed and predicting no change gives 0.44. That supports a large change's direction, and not its size. The other quantities are unchecked. No measured shift was compared for Lu. Measured with Sr alone, in other stacks: the most negative of five caps of unknown dose (Kirsch et al., Applied Physics Letters, 2008), whose shifts were 0.25 to 0.6 V in size (Sivasubramani et al., VLSI Symposium 2007).", "limits": "There is no silicon channel, gate metal or fixed charge, and the layer was put at the interface by hand. The potentials have no explicit long-range electrostatics. PET-MAD's energies favour large dipoles more than r²SCAN's do, so it probably exaggerates differences between layers. The slab's free faces can set its gap. The melt's height is fixed by an assumed volume for each oxide, which the added thickness mostly repeats.", "note": "This is one small glass. Its step scatters from glass to glass by 0.6 to 1.2 V, depending on the layer, so only the mean of many is a prediction. A state's shares are as the DFT code divides it among the atoms, and another division would give other shares.", "zero_of_the_shifts": "The blank only adds HfO₂ to HfO₂, which should shift nothing, yet its vacuum step lies 0.26 ± 0.05 V from that of the stack with no layer, for an unknown cause. So the zero of these shifts is unsure by about that much, and those from the blank were mostly more negative than the measured ones.", "threshold_shift_of_all_cells_V": {"mean": -0.801, "standard_error": 0.08, "cells": 128, "mean_from_the_stack_with_no_layer": -0.537}, "r2SCAN": {"vacuum_step_hafnia_less_silica_eV": -0.265, "slab_gap_eV": 4.03, "highest_filled_state_shares": {"O": 0.91, "Si": 0.0, "Hf": 0.02, "Lu": 0.06, "Sr": 0.01}, "lowest_empty_state_shares": {"O": 0.63, "Si": 0.18, "Hf": 0.13, "Lu": 0.02, "Sr": 0.04}, "threshold_shift_V": -0.762, "largest_force_left_eV_per_angstrom": 0.097, "dopants": {"Lu": {"effective_coordination_number": 5.24, "oxygen_bond_angstrom": 2.212, "share_of_its_oxygens_on_Si": 0.41, "share_of_its_oxygens_on_Hf": 0.73}, "Sr": {"effective_coordination_number": 5.24, "oxygen_bond_angstrom": 2.531, "share_of_its_oxygens_on_Si": 0.42, "share_of_its_oxygens_on_Hf": 0.53}}, "Si_O_Si_bridges": 42, "oxygens_on_one_Si": 12, "O_O_bonds": 0}, "structure_from_the_learned_potentials": {"cell_angstrom": [10.5, 10.5, 29.0], "elements": "O Si O Si O O O O O O Si O Si O O O O Si O Si O O O Si O O Si O O O O Si Si Si O O Si O Si O O O O O O O Si Si Si O Si O Si Si O Si O O O O Si O Si Si O O O O O O Si O O Hf O O O O O O O Hf O O Hf O O Hf Hf Hf Hf O O O O O Hf O O O O O Hf O Hf Hf Hf O Hf O Hf Hf O O O Hf O Hf Hf O O O O Hf O O O O O O Hf O O Hf O O Hf O O Hf Hf O O O Lu Lu Lu Lu Sr O O Sr O O Sr O O Sr O O O O", "tags": "100011000101101101011011100110011111000111001110001001111000010000000100112112122211122211122211212112212121122112112112212212222112221121122211111111111111111111", "positions_angstrom": [[1.093, 2.935, 10.487], [8.499, 0.38, 6.491], [6.005, 5.307, 8.083], [9.253, 5.872, 7.026], [7.643, 2.142, 12.11], [7.001, 3.645, 9.943], [2.183, 1.842, 8.272], [8.112, 10.235, 7.934], [0.698, 2.908, 6.351], [3.628, 8.268, 13.416], [9.8, 2.844, 7.198], [8.249, 7.167, 10.851], [1.015, 1.762, 9.396], [5.594, 0.103, 7.465], [3.156, 3.569, 12.016], [9.868, 1.982, 14.981], [1.512, 9.627, 7.94], [7.855, 7.802, 12.302], [10.091, 1.973, 8.535], [8.49, 7.932, 9.438], [4.492, 4.362, 9.94], [7.318, 10.379, 5.479], [6.513, 0.694, 9.969], [4.361, 4.529, 11.564], [8.089, 9.37, 12.423], [7.854, 5.862, 6.194], [1.434, 7.113, 6.177], [0.755, 8.726, 11.979], [2.263, 8.489, 9.934], [1.994, 0.681, 5.911], [9.397, 4.352, 7.565], [3.717, 9.291, 14.852], [0.818, 9.191, 10.467], [1.533, 3.739, 11.85], [8.723, 6.849, 13.384], [6.228, 7.557, 12.55], [5.011, 2.874, 6.276], [5.503, 6.865, 5.976], [4.252, 7.87, 5.984], [7.051, 8.712, 9.209], [3.51, 8.42, 16.207], [0.888, 0.364, 10.252], [9.069, 6.907, 8.289], [4.816, 9.271, 5.268], [9.852, 8.894, 9.73], [4.044, 6.065, 12.172], [7.192, 3.555, 11.576], [2.5, 8.381, 8.332], [2.096, 2.129, 6.667], [8.59, 2.023, 6.469], [4.844, 7.112, 13.221], [5.71, 4.23, 5.695], [5.738, 3.947, 8.959], [8.571, 5.207, 13.549], [8.316, 4.625, 12.074], [0.25, 3.275, 14.541], [9.926, 4.681, 14.316], [1.685, 7.072, 7.796], [0.053, 6.23, 6.058], [9.991, 10.393, 6.185], [1.025, 9.971, 6.41], [5.743, 4.018, 12.215], [6.66, 10.376, 8.646], [6.28, 5.552, 6.482], [3.852, 8.416, 7.45], [5.303, 1.534, 5.394], [3.381, 3.003, 6.242], [5.571, 2.79, 7.821], [1.128, 8.597, 5.582], [0.916, 2.908, 13.108], [5.718, 0.02, 5.842], [2.946, 6.941, 5.491], [7.152, 0.951, 15.211], [8.345, 1.927, 16.4], [6.286, 9.174, 21.912], [2.632, 2.161, 17.727], [1.095, 5.352, 20.086], [6.284, 3.928, 21.914], [7.339, 7.506, 16.02], [8.037, 3.602, 23.725], [8.036, 8.853, 23.725], [4.534, 5.042, 22.207], [2.084, 7.752, 18.63], [7.762, 0.542, 17.719], [6.373, 5.663, 16.06], [9.785, 9.176, 21.909], [1.043, 1.159, 23.672], [8.035, 10.291, 22.199], [1.116, 3.634, 17.904], [9.606, 1.488, 19.63], [6.712, 3.871, 18.994], [9.788, 1.201, 21.718], [4.537, 1.159, 23.671], [2.782, 3.929, 21.914], [4.706, 4.573, 16.221], [2.455, 5.081, 17.876], [4.536, 10.29, 22.2], [0.143, 9.51, 16.679], [1.033, 3.6, 23.732], [5.137, 10.432, 17.458], [9.696, 7.653, 18.671], [6.285, 6.452, 21.722], [2.785, 7.706, 23.304], [10.013, 4.896, 17.814], [2.784, 2.453, 23.299], [2.565, 1.152, 19.485], [9.786, 2.455, 23.3], [1.001, 2.555, 19.707], [0.628, 9.042, 18.507], [1.031, 8.853, 23.726], [1.035, 5.04, 22.207], [9.74, 5.906, 19.496], [6.312, 8.751, 18.808], [2.788, 1.206, 21.712], [7.427, 4.838, 14.596], [3.026, 6.17, 19.535], [4.531, 3.6, 23.728], [6.034, 6.904, 19.571], [4.034, 8.879, 18.283], [9.788, 3.925, 21.913], [8.028, 1.163, 23.669], [4.273, 7.776, 20.101], [1.041, 6.412, 23.676], [1.034, 10.292, 22.199], [7.878, 5.425, 20.14], [2.79, 6.456, 21.72], [2.784, 9.18, 21.917], [9.785, 6.451, 21.722], [8.037, 6.411, 23.678], [8.176, 0.056, 20.134], [6.317, 0.384, 19.253], [6.283, 1.202, 21.713], [4.536, 8.849, 23.725], [6.286, 7.703, 23.304], [8.304, 2.894, 19.617], [7.179, 3.419, 17.022], [9.786, 7.708, 23.301], [4.79, 5.11, 20.006], [6.754, 5.714, 18.065], [6.283, 2.454, 23.297], [8.037, 5.041, 22.205], [4.535, 6.409, 23.682], [4.311, 10.48, 19.959], [2.364, 10.222, 18.029], [3.236, 6.169, 16.153], [1.726, 7.04, 12.817], [1.292, 0.796, 16.235], [6.73, 9.545, 16.304], [4.811, 2.229, 16.478], [4.988, 6.514, 14.683], [1.562, 6.659, 14.83], [9.838, 7.085, 15.926], [5.262, 9.703, 14.709], [1.301, 3.356, 15.784], [8.811, 0.605, 10.786], [2.721, 0.058, 14.843], [0.83, 10.466, 19.997], [6.252, 0.386, 12.886], [4.49, 6.863, 17.915], [10.191, 1.794, 17.632], [1.163, 5.278, 11.847], [5.553, 2.26, 18.945]]}, "structure_after_r2SCAN": {"cell_angstrom": [10.5, 10.5, 29.0], "elements": "O Si O Si O O O O O O Si O Si O O O O Si O Si O O O Si O O Si O O O O Si Si Si O O Si O Si O O O O O O O Si Si Si O Si O Si Si O Si O O O O Si O Si Si O O O O O O Si O O Hf O O O O O O O Hf O O Hf O O Hf Hf Hf Hf O O O O O Hf O O O O O Hf O Hf Hf Hf O Hf O Hf Hf O O O Hf O Hf Hf O O O O Hf O O O O O O Hf O O Hf O O Hf O O Hf Hf O O O Lu Lu Lu Lu Sr O O Sr O O Sr O O Sr O O O O", "tags": "100011000101101101011011100110011111000111001110001001111000010000000100112112122211122211122211212112212121122112112112212212222112221121122211111111111111111111", "positions_angstrom": [[1.074, 2.958, 10.414], [8.499, 0.38, 6.491], [6.005, 5.307, 8.083], [9.253, 5.872, 7.026], [7.516, 2.136, 12.141], [6.974, 3.596, 9.925], [2.183, 1.842, 8.272], [8.112, 10.235, 7.934], [0.698, 2.908, 6.351], [3.478, 8.284, 13.215], [9.8, 2.844, 7.198], [8.205, 7.185, 10.795], [1.006, 1.761, 9.375], [5.594, 0.103, 7.465], [3.08, 3.602, 11.988], [9.593, 1.978, 14.724], [1.512, 9.627, 7.94], [7.745, 7.81, 12.228], [10.091, 1.973, 8.535], [8.456, 7.956, 9.395], [4.444, 4.338, 9.879], [7.318, 10.379, 5.479], [6.523, 0.668, 9.985], [4.283, 4.542, 11.493], [7.99, 9.371, 12.364], [7.854, 5.862, 6.194], [1.434, 7.113, 6.177], [0.624, 8.783, 11.923], [2.228, 8.488, 9.932], [1.994, 0.681, 5.911], [9.397, 4.352, 7.565], [3.548, 9.274, 14.674], [0.767, 9.211, 10.41], [1.46, 3.758, 11.779], [8.584, 6.842, 13.301], [6.109, 7.584, 12.404], [5.011, 2.874, 6.276], [5.503, 6.865, 5.976], [4.252, 7.87, 5.984], [7.002, 8.7, 9.142], [3.27, 8.36, 15.978], [0.887, 0.373, 10.23], [9.069, 6.907, 8.289], [4.816, 9.271, 5.268], [9.807, 8.936, 9.663], [3.95, 6.097, 11.987], [7.109, 3.538, 11.56], [2.5, 8.381, 8.332], [2.096, 2.129, 6.667], [8.59, 2.023, 6.469], [4.711, 7.142, 13.058], [5.71, 4.23, 5.695], [5.738, 3.947, 8.959], [8.464, 5.198, 13.428], [8.256, 4.618, 11.949], [0.058, 3.232, 14.386], [9.812, 4.68, 14.185], [1.685, 7.072, 7.796], [0.053, 6.23, 6.058], [9.991, 10.393, 6.185], [1.025, 9.971, 6.41], [5.661, 4.044, 12.158], [6.66, 10.376, 8.646], [6.28, 5.552, 6.482], [3.852, 8.416, 7.45], [5.303, 1.534, 5.394], [3.381, 3.003, 6.242], [5.571, 2.79, 7.821], [1.128, 8.597, 5.582], [0.792, 2.893, 12.977], [5.718, 0.02, 5.842], [2.946, 6.941, 5.491], [6.976, 0.827, 15.016], [8.083, 1.896, 16.173], [5.912, 9.013, 21.649], [2.317, 2.073, 17.557], [0.738, 5.184, 19.796], [5.91, 3.766, 21.651], [7.125, 7.406, 15.844], [7.663, 3.44, 23.462], [7.662, 8.692, 23.462], [4.16, 4.881, 21.944], [1.774, 7.635, 18.338], [7.532, 0.535, 17.566], [6.151, 5.566, 15.84], [9.411, 9.014, 21.646], [0.669, 0.998, 23.409], [7.661, 10.129, 21.936], [0.794, 3.544, 17.763], [9.199, 1.31, 19.34], [6.371, 3.776, 18.747], [9.414, 1.04, 21.455], [4.163, 0.998, 23.408], [2.408, 3.767, 21.651], [4.456, 4.491, 15.924], [2.154, 4.978, 17.629], [4.162, 10.128, 21.937], [-0.147, 9.423, 16.413], [0.659, 3.438, 23.469], [4.866, 10.365, 17.226], [9.403, 7.538, 18.421], [5.911, 6.29, 21.459], [2.411, 7.544, 23.041], [9.661, 4.771, 17.573], [2.411, 2.291, 23.036], [2.199, 1.033, 19.272], [9.412, 2.294, 23.037], [0.624, 2.403, 19.504], [0.33, 8.927, 18.234], [0.657, 8.691, 23.463], [0.661, 4.879, 21.944], [9.385, 5.795, 19.246], [5.978, 8.665, 18.554], [2.414, 1.044, 21.449], [7.302, 4.773, 14.424], [2.687, 6.064, 19.286], [4.157, 3.438, 23.465], [5.688, 6.819, 19.338], [3.735, 8.802, 18.041], [9.414, 3.763, 21.65], [7.654, 1.001, 23.406], [3.925, 7.677, 19.87], [0.667, 6.251, 23.413], [0.66, 10.13, 21.936], [7.536, 5.282, 19.886], [2.416, 6.294, 21.457], [2.41, 9.019, 21.654], [9.411, 6.29, 21.459], [7.663, 6.25, 23.414], [7.8, -0.117, 19.898], [5.959, 0.324, 19.044], [5.91, 1.041, 21.45], [4.162, 8.688, 23.462], [5.912, 7.542, 23.041], [7.926, 2.741, 19.401], [6.853, 3.342, 16.777], [9.412, 7.546, 23.038], [4.433, 4.987, 19.747], [6.42, 5.63, 17.842], [5.909, 2.293, 23.034], [7.663, 4.88, 21.942], [4.162, 6.248, 23.418], [3.965, 10.365, 19.713], [2.047, 10.127, 17.785], [3.006, 6.07, 15.948], [1.614, 7.053, 12.663], [1.033, 0.729, 16.038], [6.548, 9.455, 16.175], [4.45, 2.148, 16.24], [4.808, 6.499, 14.497], [1.371, 6.634, 14.633], [9.624, 6.986, 15.765], [5.109, 9.606, 14.543], [1.074, 3.246, 15.64], [8.848, 0.637, 10.945], [2.587, 0.07, 14.684], [0.468, 10.31, 19.74], [6.076, 0.322, 12.726], [4.184, 6.768, 17.702], [9.904, 1.716, 17.378], [1.062, 5.282, 11.711], [5.198, 2.178, 18.694]]}, "run_times": ["melt and quench of 2 cells with the learned potential PET-MAD, 64 runs (162 atoms): 1,963 to 6,374 s each on 4 vCPUs (AMD EPYC, Intel Xeon).", "r²SCAN relaxation, 128 runs (162 atoms): 132 to 959 s each on 16 vCPUs (AMD EPYC, Intel Xeon).", "HSE06 single point, 4 runs (162 atoms): 443 to 1,154 s each on 16 vCPUs (AMD EPYC, Intel Xeon)."]}